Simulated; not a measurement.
{"material": "YCu₂ on H-terminated diamond(110)", "family": "contacts to diamond", "design": {"semiconductor": "diamond", "face": "(110)", "contact": "YCu2", "termination": "H"}, "name": "YCu₂ on H-terminated diamond(110)", "semiconductor": "diamond", "semiconductor_face": "(110)", "contact": "YCu2", "contact_structure": "relaxed from COD 2310298", "contact_space_group": "Imma", "spin": "none, so any magnetic order is left out", "terminating_element": "H", "segregated_element": null, "method": "Periodic cells of alternating semiconductor and contact, each with two interfaces and its own orientation of the contact, which takes the strain. The learned potential PET-MAD chose each cell's endings and arrangement. Our DFT code then relaxed all but the semiconductor's middle in r²SCAN (PAW, 480 eV). A barrier joins r²SCAN's Fermi level to the bulk's HSE06 band edges through the electrostatic potential in that middle, with spin–orbit coupling in the valence edge. It and the interface energy are means of the cell's two interfaces. The interface energy is against the bulk semiconductor and the strained contact, whose strain energy is the learned potential's, at the chemical potentials given, which are in the middle of any range that is left free, and against the pure element for any added atoms. That with no reservoir has each cell at the potentials that favour it least, of those that the two crystals allow. A relaxation has settled once its forces are under 0.12 eV/Å and the next step promises under 0.03 eV, or once they are under 0.35 eV/Å and two steps have gained under 0.03 eV.", "check_against_measurements": {"summary": "This method failed its comparison with measurements on such contacts. Against published hole barriers of 38 contacts on bare or terminated diamond, it was 0.62 eV off (root mean square), and 0.31 eV too high on average. The difference between two contacts or terminations was 0.66 eV off, which ties with the 0.67 eV of predicting none. Compounds and interface energies are unchecked. That comparison came before terminated faces were made to keep their order, and a rerun of most of those cases was no better. The calculated gap is 5.30 eV, against a measured 5.47 (as quoted by Baumann and Nemanich, Journal of Applied Physics 83, 2072, 1998). So these values are this method's, and aren't known to be a real contact's.", "properties": {}}, "notes": ["every interface is clean and at 0 K; the search lets the outer 3 to 4 Å of each crystal mix, which for a reactive metal can take up most or all of the contact, as that may be only 11 Å thick", "the search is short and can miss the lowest arrangement, and the barriers have no image lowering or band bending", "the k-mesh is shifted to leave out the zone's centre, so states at a band's very edge aren't sampled; a negative barrier means that the Fermi level lies in the band, and its size is rough", "VASP supplied the band edges' small steps from the k-mesh to the true extrema, and the spin–orbit shift", "each face has one terminating atom for each of its outer atoms, and the search favoured arrangements that keep that layer on it under the contact"], "electron_barrier_eV": 3.72, "hole_barrier_eV": 1.57, "hse06_band_gap_eV": 5.3, "interface_energy_J_per_m2": 0.34, "interface_energy_with_no_reservoir_J_per_m2": 0.43, "values_are": "means over the cells", "cells_without_a_result": 0, "barrier_standard_error_eV": 0.1, "barrier_standard_error_is": "from the 0.14 eV by which such a contact's cells usually scatter", "chemical_potentials_against_the_elements_eV": {"C": 0.0, "Y": -0.39, "Cu": -0.19}, "cells": [{"contact_face": "(110)", "contact_strains_percent": [-1.6, -6.5], "area_angstrom2": 53.8, "formula": "C180H24Cu28Y16", "electron_barrier_eV": 3.7, "hole_barrier_eV": 1.6, "interface_energy_J_per_m2": 0.33, "k_mesh": [4, 4, 1], "largest_force_eV_per_angstrom": 0.287, "relaxation_settled": true, "thickest_mixed_layer_angstrom": 0.0, "contact_atoms": 44, "contact_atoms_over_3.6_angstrom_from_the_semiconductors": 40, "structure_from_the_learned_potential": {"lattice_angstrom": [[0.0, 7.121, 0.0], [-7.553, 0.0, 0.0], [0.347, -3.146, 36.85]], "species": ["Cu", "Cu", "Cu", "Cu", "Y", "Y", "Cu", "Cu", "Cu", "Cu", "Y", "Y", "H", "H", "H", "H", "H", "H", "H", "H", "H", "H", "H", "H", "C", "C", "C", "C", "C", "C", "C", "C", "C", "C", "C", "C", "C", "C", "C", "C", "C", "C", "C", "C", "C", "C", "C", "C", "C", "C", "C", "C", "C", "C", "C", "C", "C", "C", "C", "C", "C", "C", "C", "C", "C", "C", "C", "C", "C", "C", "C", "C", "C", "C", "C", "C", "C", "C", "C", "C", "C", "C", "C", "C", "C", "C", "C", "C", "C", "C", "C", "C", "C", "C", "C", "C", "C", "C", "C", "C", "C", "C", "C", "C", "C", "C", "C", "C", "C", "C", "C", "C", "C", "C", "C", "C", "C", "C", "C", "C", "C", "C", "C", "C", "C", "C", "C", "C", "C", "C", "C", "C", "C", "C", "C", "C", "C", "C", "C", "C", "C", "C", "C", "C", "C", "C", "C", "C", "C", "C", "C", "C", "C", "C", "C", "C", "C", "C", "C", "C", "C", "C", "C", "C", "C", "C", "C", "C", "C", "C", "C", "C", "C", "C", "C", "C", "C", "C", "C", "C", "C", "C", "C", "C", "C", "C", "C", "C", "C", "C", "C", "C", "C", "C", "C", "C", "C", "C", "C", "C", "C", "C", "C", "C", "H", "H", "H", "H", "H", "H", "H", "H", "H", "H", "H", "H", "Y", "Y", "Cu", "Cu", "Cu", "Cu", "Y", "Y", "Cu", "Cu", "Cu", "Cu", "Y", "Y", "Cu", "Cu", "Cu", "Cu", "Y", "Y", "Cu", "Cu", "Cu", "Cu", "Y", "Y", "Cu", "Cu", "Cu", "Cu", "Y", "Y"], "cartesian_positions_angstrom": [[-4.103, 3.168, -15.425], [-0.314, 6.734, -15.432], [-4.775, 0.825, -14.939], [-0.987, 4.401, -14.916], [-1.988, 1.69, -14.287], [-5.766, 5.239, -14.266], [-3.1, 4.343, -13.507], [-6.89, 0.793, -13.509], [-3.584, 6.764, -13.165], [-7.385, 3.213, -13.12], [-4.818, 2.234, -12.409], [-1.057, 5.859, -12.385], [-3.766, 4.77, -10.335], [-5.031, 6.796, -10.338], [-1.25, 1.216, -10.341], [-7.551, 3.227, -10.343], [-2.515, 3.243, -10.336], [-2.551, 6.821, -10.33], [-6.299, 4.762, -10.327], [-6.323, 1.189, -10.329], [-7.505, 6.854, -10.304], [-3.754, 1.16, -10.312], [-1.258, 4.669, -10.273], [-5.055, 3.342, -10.268], [-3.775, 5.353, -9.407], [-5.028, 6.21, -9.41], [-2.523, 6.211, -9.409], [-2.515, 2.654, -9.408], [-7.548, 6.207, -9.405], [-0.007, 2.654, -9.408], [-1.26, 1.798, -9.411], [-6.286, 5.357, -9.404], [-6.304, 1.798, -9.408], [-3.774, 1.805, -9.411], [-1.261, 5.359, -9.4], [-5.041, 2.651, -9.398], [-3.78, 4.442, -8.178], [-2.522, 3.562, -8.18], [-5.033, 0.004, -8.182], [-2.512, 0.01, -8.182], [-7.556, 3.564, -8.178], [-1.253, 0.886, -8.182], [0.003, 0.004, -8.176], [-6.297, 4.445, -8.176], [-3.776, 0.886, -8.182], [-1.263, 4.443, -8.172], [-6.29, 0.883, -8.178], [-5.039, 3.562, -8.168], [-6.294, 5.337, -6.918], [-2.515, 2.67, -6.921], [-5.034, 2.666, -6.919], [-7.55, 2.67, -6.921], [-0.001, 6.225, -6.921], [-5.037, 6.229, -6.923], [-3.778, 5.338, -6.921], [-1.263, 5.34, -6.919], [-1.255, 1.78, -6.921], [-3.775, 1.78, -6.92], [-2.52, 6.234, -6.921], [-6.293, 1.781, -6.923], [-6.289, 4.448, -5.658], [-1.256, 4.45, -5.66], [0.003, 3.561, -5.663], [-1.261, 0.887, -5.665], [-6.297, 0.888, -5.666], [-5.03, 3.558, -5.664], [-3.772, 4.45, -5.658], [-7.556, -0.005, -5.662], [-5.037, 7.118, -5.662], [-3.778, 0.887, -5.663], [-2.513, 3.56, -5.662], [-2.519, -0.001, -5.66], [-6.29, 5.342, -4.402], [-0.004, 2.672, -4.404], [-3.775, 5.342, -4.402], [-1.258, 5.342, -4.404], [-1.26, 1.777, -4.406], [-7.551, 6.23, -4.4], [-5.034, 2.671, -4.404], [-3.776, 1.778, -4.404], [-2.518, 2.67, -4.404], [-5.032, 6.231, -4.401], [-6.296, 1.782, -4.404], [-2.517, 6.231, -4.402], [0.0, 0.0, -3.147], [-1.259, 4.451, -3.147], [0.0, 3.561, -3.147], [-1.259, 0.89, -3.147], [-5.036, 0.0, -3.147], [-6.294, 4.451, -3.147], [-5.036, 3.561, -3.147], [-6.294, 0.89, -3.147], [-2.518, 0.0, -3.147], [-3.777, 4.451, -3.147], [-2.518, 3.561, -3.147], [-3.777, 0.89, -3.147], [-6.294, 1.78, -1.888], [0.0, 6.231, -1.888], [-6.294, 5.341, -1.888], [0.0, 2.67, -1.888], [-3.777, 1.78, -1.888], [-5.036, 6.231, -1.888], [-3.777, 5.341, -1.888], [-5.036, 2.67, -1.888], [-1.259, 1.78, -1.888], [-2.518, 6.231, -1.888], [-1.259, 5.341, -1.888], [-2.518, 2.67, -1.888], [-5.036, 3.561, -0.629], [-6.294, 0.89, -0.629], [-5.036, 0.0, -0.629], [-6.294, 4.451, -0.629], [-2.518, 3.561, -0.629], [-3.777, 0.89, -0.629], [-2.518, 0.0, -0.629], [-3.777, 4.451, -0.629], [0.0, 3.561, -0.629], [-1.259, 0.89, -0.629], [0.0, 0.0, -0.629], [-1.259, 4.451, -0.629], [-3.777, 5.341, 0.629], [-5.036, 2.67, 0.629], [-3.777, 1.78, 0.629], [-5.036, 6.231, 0.629], [-1.259, 5.341, 0.629], [-2.518, 2.67, 0.629], [-1.259, 1.78, 0.629], [-2.518, 6.231, 0.629], [-6.294, 5.341, 0.629], [-7.553, 2.67, 0.629], [-6.294, 1.78, 0.629], [-7.553, 6.231, 0.629], [-2.518, 0.0, 1.888], [-3.777, 4.451, 1.888], [-2.518, 3.561, 1.888], [-3.777, 0.89, 1.888], [0.0, 0.0, 1.888], [-1.259, 4.451, 1.888], [0.0, 3.561, 1.888], [-1.259, 0.89, 1.888], [-5.036, 0.0, 1.888], [-6.294, 4.451, 1.888], [-5.036, 3.561, 1.888], [-6.294, 0.89, 1.888], [-1.259, 1.78, 3.147], [-2.518, 6.231, 3.147], [-1.259, 5.341, 3.147], [-2.518, 2.67, 3.147], [-6.294, 1.78, 3.147], [-7.553, 6.231, 3.147], [-6.294, 5.341, 3.147], [-7.553, 2.67, 3.147], [-3.777, 1.78, 3.147], [-5.036, 6.231, 3.147], [-3.777, 5.341, 3.147], [-5.036, 2.67, 3.147], [-2.52, -0.002, 4.403], [-5.035, -0.003, 4.403], [0.002, 3.56, 4.401], [-2.517, 3.561, 4.402], [-1.262, 0.89, 4.404], [-5.033, 3.558, 4.403], [-6.294, 0.887, 4.402], [-3.778, 0.89, 4.403], [-3.775, 4.449, 4.4], [-7.555, 0.001, 4.401], [-6.291, 4.448, 4.402], [-1.258, 4.448, 4.4], [-1.258, 1.787, 5.658], [-2.519, 6.229, 5.66], [-5.038, 6.226, 5.659], [-5.034, 2.667, 5.66], [-3.774, 1.783, 5.66], [-7.55, 2.671, 5.659], [-2.517, 2.672, 5.658], [-6.294, 5.336, 5.661], [-3.778, 5.339, 5.658], [-6.293, 1.78, 5.66], [-1.259, 5.342, 5.657], [-7.551, 6.227, 5.656], [-2.516, 0.0, 6.918], [-3.777, 0.881, 6.911], [-1.256, 4.449, 6.92], [0.002, 0.007, 6.91], [-1.259, 0.887, 6.915], [-5.035, -0.003, 6.918], [-6.299, 4.443, 6.921], [-7.556, 3.561, 6.921], [-5.037, 3.564, 6.919], [-2.518, 3.568, 6.922], [-3.779, 4.448, 6.924], [-6.289, 0.885, 6.919], [-3.777, 1.797, 8.14], [-1.266, 5.37, 8.147], [-2.522, 6.224, 8.155], [-6.29, 5.359, 8.155], [-7.551, 6.217, 8.146], [-5.033, 6.218, 8.156], [-7.555, 2.653, 8.15], [-5.042, 2.648, 8.15], [-2.515, 2.651, 8.149], [-3.774, 5.364, 8.156], [-1.256, 1.796, 8.148], [-6.302, 1.793, 8.152], [-3.762, 1.114, 9.016], [-7.544, 6.894, 9.029], [-1.299, 4.722, 9.046], [-5.059, 3.29, 9.053], [-6.265, 4.756, 9.079], [-2.512, 6.816, 9.078], [-2.502, 3.261, 9.067], [-5.037, 6.798, 9.085], [-7.554, 3.236, 9.078], [-3.778, 4.776, 9.082], [-6.3, 1.195, 9.074], [-1.262, 1.213, 9.078], [-0.25, 5.72, 11.186], [-4.04, 2.203, 11.205], [-1.471, 1.235, 11.909], [-5.272, 4.803, 11.954], [-1.967, 3.654, 12.294], [-5.755, 0.102, 12.296], [-3.088, 6.327, 13.058], [-6.867, 2.758, 13.076], [-0.312, 0.048, 13.707], [-4.077, 3.62, 13.725], [-4.751, 1.278, 14.214], [-0.985, 4.833, 14.219], [-5.822, 5.646, 14.938], [-2.042, 2.08, 14.94], [-3.076, 4.809, 15.671], [-6.852, 1.24, 15.664], [-7.511, 3.603, 16.131], [-3.736, 0.045, 16.13], [-4.778, 2.777, 16.859], [-1.0, 6.338, 16.862], [-5.81, 0.046, 17.586], [-2.034, 3.607, 17.585], [-2.695, 1.253, 18.052], [-6.471, 4.813, 18.052], [-3.729, 5.643, 18.777], [-7.507, 2.082, 18.774], [-0.993, 4.815, 19.504], [-4.768, 1.251, 19.506], [-5.429, 3.608, 19.965], [-1.652, 0.057, 19.973], [-2.686, 2.773, 20.696], [-6.466, 6.34, 20.694]]}, "structure_relaxed_in_r2scan": {"lattice_angstrom": [[0.0, 7.121, 0.0], [-7.553, 0.0, 0.0], [0.275, -3.142, 37.007]], "species": ["Cu", "Cu", "Cu", "Cu", "Y", "Y", "Cu", "Cu", "Cu", "Cu", "Y", "Y", "H", "H", "H", "H", "H", "H", "H", "H", "H", "H", "H", "H", "C", "C", "C", "C", "C", "C", "C", "C", "C", "C", "C", "C", "C", "C", "C", "C", "C", "C", "C", "C", "C", "C", "C", "C", "C", "C", "C", "C", "C", "C", "C", "C", "C", "C", "C", "C", "C", "C", "C", "C", "C", "C", "C", "C", "C", "C", "C", "C", "C", "C", "C", "C", "C", "C", "C", "C", "C", "C", "C", "C", "C", "C", "C", "C", "C", "C", "C", "C", "C", "C", "C", "C", "C", "C", "C", "C", "C", "C", "C", "C", "C", "C", "C", "C", "C", "C", "C", "C", "C", "C", "C", "C", "C", "C", "C", "C", "C", "C", "C", "C", "C", "C", "C", "C", "C", "C", "C", "C", "C", "C", "C", "C", "C", "C", "C", "C", "C", "C", "C", "C", "C", "C", "C", "C", "C", "C", "C", "C", "C", "C", "C", "C", "C", "C", "C", "C", "C", "C", "C", "C", "C", "C", "C", "C", "C", "C", "C", "C", "C", "C", "C", "C", "C", "C", "C", "C", "C", "C", "C", "C", "C", "C", "C", "C", "C", "C", "C", "C", "C", "C", "C", "C", "C", "C", "C", "C", "C", "C", "C", "C", "H", "H", "H", "H", "H", "H", "H", "H", "H", "H", "H", "H", "Y", "Y", "Cu", "Cu", "Cu", "Cu", "Y", "Y", "Cu", "Cu", "Cu", "Cu", "Y", "Y", "Cu", "Cu", "Cu", "Cu", "Y", "Y", "Cu", "Cu", "Cu", "Cu", "Y", "Y", "Cu", "Cu", "Cu", "Cu", "Y", "Y"], "cartesian_positions_angstrom": [[-4.122, 3.16, -15.522], [-0.341, 6.717, -15.533], [-4.724, 0.807, -15.097], [-0.948, 4.377, -15.075], [-1.993, 1.679, -14.427], [-5.771, 5.243, -14.409], [-3.089, 4.326, -13.644], [-6.877, 0.772, -13.661], [-3.623, 6.756, -13.268], [-7.415, 3.201, -13.246], [-4.826, 2.264, -12.618], [-1.05, 5.873, -12.585], [-3.766, 4.784, -10.342], [-5.022, 6.784, -10.35], [-1.256, 1.219, -10.343], [-7.554, 3.23, -10.344], [-2.514, 3.231, -10.339], [-2.541, 6.81, -10.338], [-6.288, 4.773, -10.344], [-6.318, 1.205, -10.336], [-7.518, 6.829, -10.323], [-3.756, 1.187, -10.326], [-1.267, 4.719, -10.308], [-5.053, 3.294, -10.304], [-3.768, 5.358, -9.411], [-5.028, 6.209, -9.42], [-2.517, 6.214, -9.415], [-2.516, 2.65, -9.412], [-7.541, 6.209, -9.411], [-0.003, 2.655, -9.413], [-1.259, 1.797, -9.414], [-6.285, 5.354, -9.416], [-6.304, 1.796, -9.41], [-3.777, 1.803, -9.412], [-1.256, 5.363, -9.412], [-5.043, 2.647, -9.41], [-3.774, 4.446, -8.186], [-2.514, 3.564, -8.19], [-5.034, -0.002, -8.192], [-2.514, 0.007, -8.189], [-7.551, 3.565, -8.186], [-1.254, 0.888, -8.186], [0.002, 0.002, -8.182], [-6.291, 4.448, -8.184], [-3.778, 0.884, -8.188], [-1.256, 4.449, -8.182], [-6.292, 0.883, -8.183], [-5.033, 3.563, -8.182], [-6.293, 5.338, -6.922], [-2.511, 2.672, -6.928], [-5.029, 2.671, -6.924], [-7.545, 2.672, -6.924], [0.0, 6.228, -6.921], [-5.036, 6.23, -6.928], [-3.776, 5.341, -6.927], [-1.261, 5.342, -6.924], [-1.251, 1.78, -6.926], [-3.771, 1.78, -6.928], [-2.518, 6.234, -6.928], [-6.287, 1.779, -6.926], [-6.291, 4.448, -5.664], [-1.258, 4.449, -5.669], [0.002, 3.558, -5.663], [-1.258, 0.89, -5.667], [-6.293, 0.892, -5.666], [-5.03, 3.56, -5.664], [-3.772, 4.453, -5.667], [-7.552, -0.001, -5.666], [-5.034, 7.12, -5.67], [-3.775, 0.894, -5.668], [-2.516, 3.557, -5.667], [-2.518, -0.002, -5.668], [-6.292, 5.34, -4.407], [-0.0, 2.669, -4.404], [-3.774, 5.34, -4.406], [-1.257, 5.337, -4.41], [-1.26, 1.779, -4.408], [-7.553, 6.231, -4.405], [-5.032, 2.67, -4.406], [-3.775, 1.779, -4.405], [-2.518, 2.671, -4.406], [-5.034, 6.233, -4.408], [-6.292, 1.781, -4.406], [-2.515, 6.232, -4.406], [0.0, 0.0, -3.147], [-1.259, 4.451, -3.147], [0.0, 3.561, -3.147], [-1.259, 0.89, -3.147], [-5.036, 0.0, -3.147], [-6.294, 4.451, -3.147], [-5.036, 3.561, -3.147], [-6.294, 0.89, -3.147], [-2.518, 0.0, -3.147], [-3.777, 4.451, -3.147], [-2.518, 3.561, -3.147], [-3.777, 0.89, -3.147], [-6.294, 1.78, -1.888], [0.0, 6.231, -1.888], [-6.294, 5.341, -1.888], [0.0, 2.67, -1.888], [-3.777, 1.78, -1.888], [-5.036, 6.231, -1.888], [-3.777, 5.341, -1.888], [-5.036, 2.67, -1.888], [-1.259, 1.78, -1.888], [-2.518, 6.231, -1.888], [-1.259, 5.341, -1.888], [-2.518, 2.67, -1.888], [-5.036, 3.561, -0.629], [-6.294, 0.89, -0.629], [-5.036, 0.0, -0.629], [-6.294, 4.451, -0.629], [-2.518, 3.561, -0.629], [-3.777, 0.89, -0.629], [-2.518, 0.0, -0.629], [-3.777, 4.451, -0.629], [0.0, 3.561, -0.629], [-1.259, 0.89, -0.629], [0.0, 0.0, -0.629], [-1.259, 4.451, -0.629], [-3.777, 5.341, 0.629], [-5.036, 2.67, 0.629], [-3.777, 1.78, 0.629], [-5.036, 6.231, 0.629], [-1.259, 5.341, 0.629], [-2.518, 2.67, 0.629], [-1.259, 1.78, 0.629], [-2.518, 6.231, 0.629], [-6.294, 5.341, 0.629], [-7.553, 2.67, 0.629], [-6.294, 1.78, 0.629], [-7.553, 6.231, 0.629], [-2.518, 0.0, 1.888], [-3.777, 4.451, 1.888], [-2.518, 3.561, 1.888], [-3.777, 0.89, 1.888], [0.0, 0.0, 1.888], [-1.259, 4.451, 1.888], [0.0, 3.561, 1.888], [-1.259, 0.89, 1.888], [-5.036, 0.0, 1.888], [-6.294, 4.451, 1.888], [-5.036, 3.561, 1.888], [-6.294, 0.89, 1.888], [-1.259, 1.78, 3.147], [-2.518, 6.231, 3.147], [-1.259, 5.341, 3.147], [-2.518, 2.67, 3.147], [-6.294, 1.78, 3.147], [-7.553, 6.231, 3.147], [-6.294, 5.341, 3.147], [-7.553, 2.67, 3.147], [-3.777, 1.78, 3.147], [-5.036, 6.231, 3.147], [-3.777, 5.341, 3.147], [-5.036, 2.67, 3.147], [-2.518, -0.002, 4.409], [-5.036, -0.001, 4.406], [0.001, 3.558, 4.407], [-2.517, 3.56, 4.408], [-1.261, 0.894, 4.409], [-5.035, 3.563, 4.405], [-6.294, 0.892, 4.408], [-3.776, 0.892, 4.406], [-3.775, 4.456, 4.408], [-7.555, 0.0, 4.406], [-6.296, 4.454, 4.406], [-1.257, 4.451, 4.406], [-1.26, 1.78, 5.67], [-2.516, 6.232, 5.668], [-5.036, 6.234, 5.668], [-5.036, 2.673, 5.665], [-3.777, 1.779, 5.668], [-7.556, 2.67, 5.666], [-2.518, 2.671, 5.667], [-6.295, 5.342, 5.665], [-3.776, 5.345, 5.666], [-6.295, 1.782, 5.667], [-1.258, 5.34, 5.664], [-7.554, 6.234, 5.668], [-2.52, -0.001, 6.93], [-3.776, 0.887, 6.927], [-1.259, 4.442, 6.924], [-0.003, 0.009, 6.926], [-1.265, 0.89, 6.933], [-5.036, 0.005, 6.928], [-6.296, 4.449, 6.927], [-7.552, 3.562, 6.928], [-5.034, 3.566, 6.926], [-2.523, 3.562, 6.931], [-3.778, 4.453, 6.928], [-6.293, 0.89, 6.927], [-3.776, 1.803, 8.155], [-1.264, 5.361, 8.152], [-2.522, 6.211, 8.157], [-6.288, 5.361, 8.158], [-7.552, 6.209, 8.152], [-5.034, 6.214, 8.155], [-7.557, 2.651, 8.156], [-5.042, 2.65, 8.155], [-2.516, 2.654, 8.163], [-3.779, 5.358, 8.16], [-1.261, 1.802, 8.16], [-6.303, 1.798, 8.157], [-3.76, 1.154, 9.047], [-7.545, 6.853, 9.048], [-1.293, 4.739, 9.063], [-5.065, 3.263, 9.071], [-6.269, 4.77, 9.086], [-2.523, 6.79, 9.086], [-2.5, 3.247, 9.087], [-5.042, 6.787, 9.086], [-7.56, 3.219, 9.09], [-3.786, 4.788, 9.094], [-6.309, 1.222, 9.088], [-1.262, 1.228, 9.092], [-0.227, 5.698, 11.301], [-4.008, 2.185, 11.327], [-1.418, 1.25, 11.962], [-5.207, 4.816, 11.981], [-1.958, 3.68, 12.376], [-5.743, 0.124, 12.361], [-3.059, 6.333, 13.122], [-6.838, 2.772, 13.14], [-0.33, 0.073, 13.789], [-4.107, 3.643, 13.809], [-4.708, 1.293, 14.234], [-0.936, 4.855, 14.245], [-5.81, 5.691, 15.017], [-2.033, 2.125, 15.02], [-3.082, 4.816, 15.722], [-6.86, 1.249, 15.717], [-7.484, 3.64, 16.157], [-3.709, 0.081, 16.154], [-4.78, 2.769, 16.917], [-1.002, 6.33, 16.92], [-5.849, 0.066, 17.64], [-2.074, 3.625, 17.64], [-2.7, 1.241, 18.07], [-6.475, 4.804, 18.07], [-3.769, 5.66, 18.796], [-7.547, 2.098, 18.792], [-1.064, 4.788, 19.554], [-4.84, 1.225, 19.557], [-5.47, 3.613, 19.991], [-1.691, 0.059, 19.996], [-2.742, 2.737, 20.696], [-6.519, 6.304, 20.695]]}}, {"contact_face": "(013)", "contact_strains_percent": [3.5, -6.9], "area_angstrom2": 44.8, "formula": "C150H20Cu22Y12", "electron_barrier_eV": 3.75, "hole_barrier_eV": 1.55, "interface_energy_J_per_m2": 0.35, "k_mesh": [6, 4, 1], "largest_force_eV_per_angstrom": 0.319, "relaxation_settled": true, "thickest_mixed_layer_angstrom": 0.0, "contact_atoms": 34, "contact_atoms_over_3.6_angstrom_from_the_semiconductors": 30, "structure_from_the_learned_potential": {"lattice_angstrom": [[-2.518, 3.561, 0.0], [-7.553, -7.121, 0.0], [-1.138, -3.314, 35.728]], "species": ["Y", "Cu", "Cu", "Y", "Cu", "Cu", "Y", "Cu", "Cu", "Y", "H", "H", "H", "H", "H", "H", "H", "H", "H", "H", "C", "C", "C", "C", "C", "C", "C", "C", "C", "C", "C", "C", "C", "C", "C", "C", "C", "C", "C", "C", "C", "C", "C", "C", "C", "C", "C", "C", "C", "C", "C", "C", "C", "C", "C", "C", "C", "C", "C", "C", "C", "C", "C", "C", "C", "C", "C", "C", "C", "C", "C", "C", "C", "C", "C", "C", "C", "C", "C", "C", "C", "C", "C", "C", "C", "C", "C", "C", "C", "C", "C", "C", "C", "C", "C", "C", "C", "C", "C", "C", "C", "C", "C", "C", "C", "C", "C", "C", "C", "C", "C", "C", "C", "C", "C", "C", "C", "C", "C", "C", "C", "C", "C", "C", "C", "C", "C", "C", "C", "C", "C", "C", "C", "C", "C", "C", "C", "C", "C", "C", "C", "C", "C", "C", "C", "C", "C", "C", "C", "C", "C", "C", "C", "C", "C", "C", "C", "C", "C", "C", "C", "C", "C", "C", "C", "C", "C", "C", "C", "C", "H", "H", "H", "H", "H", "H", "H", "H", "H", "H", "Y", "Cu", "Cu", "Y", "Cu", "Cu", "Y", "Cu", "Cu", "Y", "Cu", "Cu", "Y", "Cu", "Cu", "Y", "Cu", "Cu", "Y", "Cu", "Cu", "Y", "Cu", "Cu"], "cartesian_positions_angstrom": [[-4.032, -0.021, -15.211], [-0.992, -0.67, -14.98], [-7.615, -4.671, -14.843], [-6.922, -1.746, -14.953], [-4.17, -2.682, -13.873], [-2.045, 1.228, -13.659], [-9.307, -3.132, -13.048], [-6.166, -3.71, -13.058], [-5.294, -0.843, -12.766], [-2.224, -1.463, -12.407], [-5.046, -0.322, -10.338], [-1.251, 1.225, -10.341], [-5.041, -3.88, -10.335], [-6.302, -2.354, -10.332], [-2.516, 3.251, -10.325], [-3.813, -2.377, -10.328], [-7.53, -3.873, -10.322], [-8.794, -2.358, -10.325], [-3.739, 1.16, -10.312], [-2.52, -0.228, -10.296], [-3.782, -1.76, -9.413], [-5.034, -4.465, -9.408], [-6.3, -1.761, -9.41], [-3.776, 1.808, -9.41], [-8.805, -5.319, -9.408], [-5.042, -0.916, -9.406], [-2.523, -0.902, -9.408], [-6.29, -5.315, -9.402], [-7.548, -4.468, -9.401], [-2.511, 2.65, -9.396], [-5.036, -3.55, -8.181], [-1.255, 0.895, -8.177], [-7.552, -7.112, -8.177], [-5.038, 0.006, -8.184], [-8.809, -2.671, -8.177], [-6.296, -2.667, -8.177], [-3.776, -2.668, -8.18], [-3.781, 0.893, -8.177], [-7.551, -3.554, -8.175], [-2.515, 0.014, -8.176], [-5.037, -4.446, -6.922], [-6.295, -1.777, -6.916], [-8.809, -5.34, -6.915], [-2.516, 2.672, -6.919], [-3.778, -1.778, -6.919], [-7.55, -4.45, -6.919], [-2.524, -0.884, -6.92], [-6.293, -5.342, -6.915], [-5.035, -0.888, -6.92], [-3.782, 1.788, -6.915], [-5.036, -3.563, -5.659], [-6.293, -2.669, -5.658], [-1.258, 0.888, -5.662], [-7.553, -7.123, -5.66], [-2.521, 0.004, -5.66], [-8.81, -2.675, -5.662], [-7.549, -3.564, -5.661], [-3.776, -2.672, -5.665], [-3.779, 0.895, -5.661], [-5.033, -0.0, -5.661], [-5.037, -4.452, -4.402], [-8.811, -5.341, -4.407], [-2.518, -0.89, -4.408], [-2.517, 2.669, -4.404], [-6.292, -5.343, -4.406], [-6.295, -1.776, -4.403], [-3.777, 1.783, -4.402], [-3.778, -1.778, -4.407], [-5.037, -0.89, -4.406], [-7.55, -4.454, -4.404], [-5.036, 0.0, -3.147], [-6.294, -2.67, -3.147], [-2.518, 0.0, -3.147], [-3.777, -2.67, -3.147], [0.0, 0.0, -3.147], [-3.777, 0.89, -3.147], [-7.553, -3.561, -3.147], [-1.259, 0.89, -3.147], [-5.036, -3.561, -3.147], [-8.812, -2.67, -3.147], [-3.777, 1.78, -1.888], [-5.036, -0.89, -1.888], [-1.259, 1.78, -1.888], [-2.518, -0.89, -1.888], [-6.294, -5.341, -1.888], [-2.518, 2.67, -1.888], [-6.294, -1.78, -1.888], [-7.553, -4.451, -1.888], [-3.777, -1.78, -1.888], [-5.036, -4.451, -1.888], [0.0, 0.0, -0.629], [-3.777, 0.89, -0.629], [-7.553, -3.561, -0.629], [-1.259, 0.89, -0.629], [-5.036, -3.561, -0.629], [-8.812, -2.67, -0.629], [-5.036, 0.0, -0.629], [-6.294, -2.67, -0.629], [-2.518, 0.0, -0.629], [-3.777, -2.67, -0.629], [-6.294, -5.341, 0.629], [-2.518, 2.67, 0.629], [-6.294, -1.78, 0.629], [-7.553, -4.451, 0.629], [-3.777, -1.78, 0.629], [-5.036, -4.451, 0.629], [-3.777, 1.78, 0.629], [-5.036, -0.89, 0.629], [-1.259, 1.78, 0.629], [-2.518, -0.89, 0.629], [-5.036, -3.561, 1.888], [-8.812, -2.67, 1.888], [-5.036, 0.0, 1.888], [-6.294, -2.67, 1.888], [-2.518, 0.0, 1.888], [-3.777, -2.67, 1.888], [0.0, 0.0, 1.888], [-3.777, 0.89, 1.888], [-7.553, -3.561, 1.888], [-1.259, 0.89, 1.888], [-3.777, -1.78, 3.147], [-5.036, -4.451, 3.147], [-3.777, 1.78, 3.147], [-5.036, -0.89, 3.147], [-1.259, 1.78, 3.147], [-2.518, -0.89, 3.147], [-6.294, -5.341, 3.147], [-2.518, 2.67, 3.147], [-6.294, -1.78, 3.147], [-7.553, -4.451, 3.147], [-3.778, 0.888, 4.409], [-1.259, 0.888, 4.407], [-2.518, -0.001, 4.407], [-8.811, -2.669, 4.408], [-3.777, -2.674, 4.405], [-5.036, -0.003, 4.406], [-10.069, -3.559, 4.406], [-7.554, -3.56, 4.406], [-6.296, -2.67, 4.406], [-5.039, -3.561, 4.406], [-3.776, 1.781, 5.666], [-2.518, -0.892, 5.665], [-3.778, -1.783, 5.664], [-6.296, -5.339, 5.665], [-2.517, 2.67, 5.662], [-8.81, -5.34, 5.664], [-5.036, -0.89, 5.664], [-6.294, -1.781, 5.664], [-7.553, -4.448, 5.664], [-5.035, -4.451, 5.662], [-3.78, 0.886, 6.921], [-3.777, -2.676, 6.922], [-7.554, -3.557, 6.922], [-2.516, 0.008, 6.92], [-5.037, 0.002, 6.924], [-5.037, -3.558, 6.923], [-10.069, -3.556, 6.92], [-8.811, -2.672, 6.923], [-1.255, 0.888, 6.924], [-6.295, -2.674, 6.921], [-3.78, -1.758, 8.142], [-5.036, -4.474, 8.145], [-3.774, 1.803, 8.152], [-7.551, -4.465, 8.154], [-2.51, 2.656, 8.155], [-5.038, -0.911, 8.15], [-6.295, -5.324, 8.155], [-2.523, -0.91, 8.149], [-8.807, -5.318, 8.151], [-6.295, -1.762, 8.15], [-3.763, 1.128, 9.039], [-2.547, -0.266, 9.055], [-3.774, -2.358, 9.072], [-7.554, -3.87, 9.074], [-2.483, 3.273, 9.069], [-5.04, -3.867, 9.067], [-6.286, -5.912, 9.08], [-6.303, -2.362, 9.068], [-5.04, -0.322, 9.076], [-1.247, 1.217, 9.086], [-1.555, -1.238, 11.177], [-8.553, -5.409, 11.527], [-7.675, -2.538, 11.812], [-4.537, -3.131, 11.798], [-4.241, -0.368, 12.416], [-9.675, -3.569, 12.626], [-6.923, -4.504, 13.707], [-6.218, -1.58, 13.597], [-2.78, -2.033, 13.739], [-2.26, 0.884, 13.973], [-4.74, -3.218, 14.834], [-9.678, -3.594, 15.108], [-4.667, -0.571, 15.821], [-1.668, -1.255, 15.923], [-8.123, -5.168, 16.248], [-7.47, -2.274, 16.378], [-2.584, 0.744, 17.137], [-4.841, -3.194, 17.347], [-2.476, 3.387, 18.103], [-6.856, -4.399, 18.233], [-5.757, -1.193, 18.562], [-2.76, -1.881, 18.668], [-7.821, -2.413, 19.373], [-2.688, 0.766, 19.65]]}, "structure_relaxed_in_r2scan": {"lattice_angstrom": [[-2.518, 3.561, 0.0], [-7.553, -7.121, 0.0], [-1.215, -3.286, 35.94]], "species": ["Y", "Cu", "Cu", "Y", "Cu", "Cu", "Y", "Cu", "Cu", "Y", "H", "H", "H", "H", "H", "H", "H", "H", "H", "H", "C", "C", "C", "C", "C", "C", "C", "C", "C", "C", "C", "C", "C", "C", "C", "C", "C", "C", "C", "C", "C", "C", "C", "C", "C", "C", "C", "C", "C", "C", "C", "C", "C", "C", "C", "C", "C", "C", "C", "C", "C", "C", "C", "C", "C", "C", "C", "C", "C", "C", "C", "C", "C", "C", "C", "C", "C", "C", "C", "C", "C", "C", "C", "C", "C", "C", "C", "C", "C", "C", "C", "C", "C", "C", "C", "C", "C", "C", "C", "C", "C", "C", "C", "C", "C", "C", "C", "C", "C", "C", "C", "C", "C", "C", "C", "C", "C", "C", "C", "C", "C", "C", "C", "C", "C", "C", "C", "C", "C", "C", "C", "C", "C", "C", "C", "C", "C", "C", "C", "C", "C", "C", "C", "C", "C", "C", "C", "C", "C", "C", "C", "C", "C", "C", "C", "C", "C", "C", "C", "C", "C", "C", "C", "C", "C", "C", "C", "C", "C", "C", "H", "H", "H", "H", "H", "H", "H", "H", "H", "H", "Y", "Cu", "Cu", "Y", "Cu", "Cu", "Y", "Cu", "Cu", "Y", "Cu", "Cu", "Y", "Cu", "Cu", "Y", "Cu", "Cu", "Y", "Cu", "Cu", "Y", "Cu", "Cu"], "cartesian_positions_angstrom": [[-4.003, -0.002, -15.396], [-0.959, -0.658, -15.14], [-7.528, -4.663, -14.98], [-6.909, -1.726, -15.098], [-4.147, -2.668, -14.035], [-1.983, 1.26, -13.809], [-9.238, -3.116, -13.19], [-6.137, -3.655, -13.149], [-5.369, -0.887, -12.923], [-2.159, -1.432, -12.672], [-5.046, -0.336, -10.349], [-1.276, 1.208, -10.34], [-5.027, -3.896, -10.358], [-6.304, -2.342, -10.352], [-2.52, 3.24, -10.341], [-3.798, -2.365, -10.342], [-7.549, -3.877, -10.334], [-8.814, -2.336, -10.347], [-3.748, 1.18, -10.329], [-2.505, -0.289, -10.327], [-3.78, -1.769, -9.42], [-5.034, -4.467, -9.425], [-6.296, -1.765, -9.422], [-3.772, 1.797, -9.414], [-8.81, -5.325, -9.417], [-5.036, -0.914, -9.415], [-2.518, -0.917, -9.418], [-6.295, -5.318, -9.414], [-7.554, -4.467, -9.411], [-2.515, 2.651, -9.414], [-5.034, -3.558, -8.19], [-1.258, 0.888, -8.187], [-7.552, -7.118, -8.184], [-5.036, -0.001, -8.186], [-8.809, -2.67, -8.186], [-6.298, -2.675, -8.189], [-3.775, -2.673, -8.187], [-3.776, 0.883, -8.183], [-7.555, -3.559, -8.181], [-2.514, -0.001, -8.185], [-5.036, -4.448, -6.923], [-6.292, -1.783, -6.925], [-8.81, -5.345, -6.923], [-2.517, 2.667, -6.923], [-3.774, -1.784, -6.925], [-7.555, -4.452, -6.923], [-2.517, -0.893, -6.919], [-6.297, -5.341, -6.922], [-5.032, -0.893, -6.922], [-3.777, 1.777, -6.921], [-5.033, -3.56, -5.66], [-6.296, -2.673, -5.663], [-1.259, 0.888, -5.665], [-7.552, -7.121, -5.665], [-2.519, -0.002, -5.66], [-8.812, -2.669, -5.665], [-7.556, -3.563, -5.664], [-3.774, -2.67, -5.664], [-3.778, 0.888, -5.661], [-5.036, -0.003, -5.664], [-5.037, -4.452, -4.403], [-8.81, -5.342, -4.406], [-2.517, -0.889, -4.4], [-2.519, 2.668, -4.407], [-6.296, -5.341, -4.404], [-6.295, -1.78, -4.404], [-3.78, 1.78, -4.404], [-3.774, -1.779, -4.406], [-5.036, -0.891, -4.405], [-7.553, -4.449, -4.404], [-5.036, 0.0, -3.147], [-6.294, -2.67, -3.147], [-2.518, 0.0, -3.147], [-3.777, -2.67, -3.147], [0.0, 0.0, -3.147], [-3.777, 0.89, -3.147], [-7.553, -3.561, -3.147], [-1.259, 0.89, -3.147], [-5.036, -3.561, -3.147], [-8.812, -2.67, -3.147], [-3.777, 1.78, -1.888], [-5.036, -0.89, -1.888], [-1.259, 1.78, -1.888], [-2.518, -0.89, -1.888], [-6.294, -5.341, -1.888], [-2.518, 2.67, -1.888], [-6.294, -1.78, -1.888], [-7.553, -4.451, -1.888], [-3.777, -1.78, -1.888], [-5.036, -4.451, -1.888], [0.0, 0.0, -0.629], [-3.777, 0.89, -0.629], [-7.553, -3.561, -0.629], [-1.259, 0.89, -0.629], [-5.036, -3.561, -0.629], [-8.812, -2.67, -0.629], [-5.036, 0.0, -0.629], [-6.294, -2.67, -0.629], [-2.518, 0.0, -0.629], [-3.777, -2.67, -0.629], [-6.294, -5.341, 0.629], [-2.518, 2.67, 0.629], [-6.294, -1.78, 0.629], [-7.553, -4.451, 0.629], [-3.777, -1.78, 0.629], [-5.036, -4.451, 0.629], [-3.777, 1.78, 0.629], [-5.036, -0.89, 0.629], [-1.259, 1.78, 0.629], [-2.518, -0.89, 0.629], [-5.036, -3.561, 1.888], [-8.812, -2.67, 1.888], [-5.036, 0.0, 1.888], [-6.294, -2.67, 1.888], [-2.518, 0.0, 1.888], [-3.777, -2.67, 1.888], [0.0, 0.0, 1.888], [-3.777, 0.89, 1.888], [-7.553, -3.561, 1.888], [-1.259, 0.89, 1.888], [-3.777, -1.78, 3.147], [-5.036, -4.451, 3.147], [-3.777, 1.78, 3.147], [-5.036, -0.89, 3.147], [-1.259, 1.78, 3.147], [-2.518, -0.89, 3.147], [-6.294, -5.341, 3.147], [-2.518, 2.67, 3.147], [-6.294, -1.78, 3.147], [-7.553, -4.451, 3.147], [-3.776, 0.892, 4.406], [-1.257, 0.891, 4.403], [-2.516, -0.0, 4.405], [-8.816, -2.667, 4.408], [-3.781, -2.669, 4.404], [-5.038, 0.002, 4.407], [-10.072, -3.562, 4.403], [-7.556, -3.56, 4.406], [-6.295, -2.669, 4.407], [-5.038, -3.563, 4.406], [-3.774, 1.784, 5.664], [-2.519, -0.89, 5.666], [-3.78, -1.782, 5.663], [-6.298, -5.341, 5.668], [-2.515, 2.675, 5.662], [-8.812, -5.343, 5.662], [-5.039, -0.888, 5.664], [-6.296, -1.782, 5.666], [-7.556, -4.449, 5.665], [-5.038, -4.449, 5.667], [-3.778, 0.886, 6.923], [-3.781, -2.676, 6.926], [-7.554, -3.556, 6.925], [-2.517, 0.007, 6.926], [-5.039, 0.004, 6.925], [-5.039, -3.557, 6.929], [-10.071, -3.556, 6.925], [-8.813, -2.674, 6.928], [-1.258, 0.886, 6.923], [-6.297, -2.677, 6.925], [-3.78, -1.763, 8.15], [-5.041, -4.475, 8.15], [-3.775, 1.803, 8.153], [-7.555, -4.463, 8.156], [-2.511, 2.656, 8.152], [-5.039, -0.91, 8.153], [-6.302, -5.326, 8.159], [-2.522, -0.907, 8.154], [-8.808, -5.322, 8.152], [-6.299, -1.763, 8.152], [-3.79, 1.161, 9.054], [-2.544, -0.281, 9.062], [-3.782, -2.355, 9.075], [-7.562, -3.88, 9.081], [-2.5, 3.254, 9.072], [-5.043, -3.884, 9.075], [-6.302, -5.902, 9.089], [-6.3, -2.354, 9.074], [-5.029, -0.334, 9.084], [-1.246, 1.214, 9.081], [-1.572, -1.271, 11.351], [-8.433, -5.379, 11.6], [-7.662, -2.607, 11.824], [-4.565, -3.153, 11.866], [-4.268, -0.406, 12.49], [-9.652, -3.595, 12.706], [-6.895, -4.538, 13.771], [-6.276, -1.604, 13.653], [-2.772, -2.046, 13.814], [-2.245, 0.861, 14.068], [-4.761, -3.206, 14.885], [-9.653, -3.628, 15.166], [-4.683, -0.57, 15.878], [-1.673, -1.244, 15.999], [-8.103, -5.188, 16.283], [-7.494, -2.273, 16.436], [-2.612, 0.762, 17.193], [-4.85, -3.191, 17.412], [-2.485, 3.406, 18.17], [-6.911, -4.361, 18.324], [-5.788, -1.185, 18.606], [-2.779, -1.859, 18.729], [-7.879, -2.361, 19.441], [-2.702, 0.776, 19.721]]}}], "notes_on_the_results": {"notes": ["the search could add or remove atoms at the chemical potentials given, as if from a reservoir, and the interface energy includes what that gained; had the two crystals been their only source, with pure elements left over, the same cells would give 0.43 J/m², or less if those elements reacted in turn"]}, "run_times": ["structure search with the learned potential PET-MAD, 2 runs (204 to 248 atoms): 1,642 to 1,733 s each on 16 vCPUs (AMD EPYC).", "r²SCAN relaxation in our DFT code, 2 runs (204 to 248 atoms): 296 to 356 s each on 16 vCPUs (AMD EPYC).", "r²SCAN single point in our DFT code, 2 runs (204 to 248 atoms): 372 to 1,273 s each on 16 vCPUs (AMD EPYC)."]}